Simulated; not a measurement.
{"formula": "Li3Ni2SbO6", "space_group": "C2/m", "property": "quasiparticle band gap", "method": {"name": "G₀W₀ from r²SCAN, without phonons or spin–orbit coupling, but for the values that name the coupling", "program": "VASP 6.6.1", "known_error": "In our tests on 16 magnetic insulators of 3d metals, G₀W₀ from r²SCAN missed the measured gap, mostly an optical one, by 0.35 eV on average and by 1.1 at worst, and was usually too narrow."}, "notes": ["The d orbitals of Ni are filled as in the ground state, but neither r²SCAN nor G₀W₀ has a U.", "Whether the gap is direct is judged in the zone of the magnetic cell, which is twice as large as the crystal's primitive cell and folds its bands.", "In our tests from r²SCAN on three crystals with straight Ni–O–Ni or Ni–F–Ni links, finding the basis's effect with parallel spins left the gap 0.2 to 0.35 eV too narrow.", "Excitations within a partly filled d shell can absorb light far below this gap.", "VASP gives the quasiparticle levels, in the ground state's magnetic order, and our own scripts extrapolate them in k-points and basis and interpolate them between k-points.", "The remaining notes are on the crystal's structure and ground state.", "r²SCAN+U can choose the wrong magnetic order, or give one to a crystal that really has none."], "caution": "Some of these results are doubtful; see the notes after them.", "structure": {"cell": {"a": 5.181, "b": 8.964, "c": 5.135, "beta": 109.74}, "sites": [["Li", "2a", 0, 0, 0], ["Li", "4g", 0, 0.3248, 0], ["Ni", "4h", 0, 0.1664, 0.5], ["Sb", "2d", 0, 0.5, 0.5], ["O", "4i", 0.2578, 0, 0.7287], ["O", "8j", 0.237, 0.3404, 0.7333]], "relaxed_in": "r²SCAN+U (U = 2.4 eV on Ni)", "starting_structure": "a measured one from the Crystallography Open Database"}, "values": {"band_gap_eV": 4.6, "gap_type": "indirect, but nearly direct", "least_direct_gap_eV": 4.65, "numerical_error_eV": 0.24, "band_gap_with_spin_orbit_eV": 4.6, "band_gap_in_r²SCAN_eV": 3.16, "quasiparticle_weight_at_valence_top": 0.69, "quasiparticle_weight_at_conduction_bottom": 0.81}, "ground_state": {"method": "r²SCAN+U", "program": "our DFT code", "energy_above_hull_meV_per_atom": 0, "band_gap_eV": 3.69, "band_gap_with_spin_orbit_eV": 3.69, "magnetic_order": "antiferromagnetic"}, "notes_on_the_results": {"notes": ["Other k-points, in another valley or along a flat band, lie so near an edge in energy that whether the gap is direct is too close to tell.", "In r²SCAN+U the valence-band top lies elsewhere.", "By their charge within the atoms' spheres, the states at the top are 80% Ni d and 13% O p, and those at the bottom 19% O p, 17% O s and 17% Sb s. At the k-points that were calculated, the lowest empty level with 35% or more of its charge in d orbitals lies 0.84 eV above the bottom. It has 78% in them, with most on Ni. In r²SCAN that margin is 0.01 eV. In these runs r²SCAN's own gap is 3.16 eV, and these two states lie 3.31 eV apart in it. The electrons' permittivity ε∞, in the RPA on r²SCAN's orbitals, is 3.7 on the finest mesh. The quasiparticles' weights Z are 0.69 at the top and 0.81 at the bottom.", "Convergence: meshes of 8 and 12 k-points, with the screening and the empty bands cut off at 100 eV, put the two edge states 4.70 eV apart. Extrapolating the mesh changes that by 0.00 eV, and extrapolating the basis by −0.10 eV. These steps are numerical, and only their sum is G₀W₀'s gap. The basis's effect was found on a coarse mesh, in the chemical cell with parallel spins, with cutoffs of up to 400 eV, and carried to these states by a fit on their orbitals. The gap's numerical error is about ±0.24 eV, mostly from the basis.", "With spin–orbit coupling and the spins along c, the gap is 4.60 eV and the lowest empty d level lies 0.84 eV above the bottom. The shifts are those of like states in self-consistent r²SCAN+U, at the edges' k-points and others near them in energy. That run has a U of 4 eV, starts from the collinear filling of the d orbitals, and tries no other.", "The remaining notes are on the crystal's structure and ground state.", "Learned potentials relaxed some other structures of this formula and put them higher, and DFT didn't calculate them, so one may still be lower."]}, "run_times": {"this_property": ["Our DFT code, r²SCAN+U single point with band energies (24 atoms, 180 k-points, bands at 4 k-points, spin-polarised): 22 s on 16 vCPUs (Intel Xeon)."]}}